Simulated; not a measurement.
{"material": "amorphous Sn₈₀Hf₂₀ oxide", "nominal_atomic_percent": {"Hf": 6.67, "O": 66.67, "Sn": 26.67}, "how_its_cells_were_made": "The learned potential PET-MAD-S 1.6 cooled 6 melts of about 102 atoms (starting temperature 3400 to 3800 K) at 76 to 83 K/ps, with its pressure corrected to DFT's, to 45% of their starting temperature, and then to 300 K in a few ps. VASP, in r²SCAN+rVV10 without spin, then relaxed each glass's atoms and volume at 0 K. Springs kept the hot anions from pairing. So fast a quench leaves more disorder than a real glass has, and the composition may really crystallise or unmix.", "cell": "Number 3 of 6. One cell's values scatter about the glass's.", "atoms_in_the_cell": {"Hf": 6, "O": 66, "Sn": 27}, "structure": {"method": "A learned potential's quench, last relaxed in r²SCAN+rVV10 by our DFT code.", "cubic_cell_side_angstrom": 10.844, "positions_angstrom": {"Hf": [[8.31, 8.42, 6.08], [6.27, 10.52, 3.42], [10.4, 9.45, 10.63], [3.18, 8.59, 3.49], [6.37, 6.75, 8.64], [10.29, 2.9, 2.01]], "O": [[5.83, 8.01, 10.3], [8.38, 3.38, 9.62], [3.45, 1.91, 4.64], [3.62, 0.05, 9.95], [7.07, 5.9, 4.28], [7.88, 5.4, 7.89], [6.62, 5.92, 1.63], [0.03, 2.06, 8.47], [4.51, 6.19, 7.96], [8.41, 9.21, 10.74], [2.53, 7.83, 9.58], [10.33, 5.9, 3.78], [3.3, 9.44, 6.92], [6.97, 1.4, 8.27], [8.15, 0.42, 3.31], [4.15, 7.53, 5.11], [4.48, 9.97, 4.45], [9.41, 0.14, 9.24], [6.41, 7.47, 6.67], [8.79, 7.22, 2.22], [10.68, 8.38, 8.84], [2.56, 2.65, 8.91], [1.77, 7.03, 6.73], [9.61, 8.77, 4.56], [8.1, 6.37, 10.27], [0.22, 1.11, 2.72], [6.24, 9.0, 1.97], [9.09, 1.65, 1.04], [1.37, 7.83, 3.72], [8.66, 10.16, 6.98], [1.23, 5.85, 1.61], [8.93, 2.27, 6.78], [6.7, 3.25, 1.54], [6.86, 9.29, 4.95], [2.99, 4.97, 10.5], [0.85, 0.07, 10.48], [5.38, 3.44, 7.66], [3.41, 9.18, 1.65], [9.75, 7.0, 6.58], [5.25, 0.54, 1.86], [0.55, 2.77, 0.22], [10.51, 9.42, 1.91], [0.97, 10.28, 7.13], [1.95, 10.51, 4.2], [6.25, 10.79, 10.26], [9.02, 3.37, 3.64], [8.05, 8.08, 8.33], [3.81, 6.59, 2.77], [9.16, 4.56, 1.34], [10.77, 4.46, 6.54], [7.0, 3.46, 5.73], [4.75, 2.53, 10.17], [0.22, 5.45, 9.17], [4.22, 1.23, 6.95], [9.92, 0.82, 5.08], [5.8, 9.9, 7.86], [2.9, 4.37, 7.25], [2.1, 5.36, 4.77], [1.25, 1.8, 6.22], [2.96, 1.74, 1.45], [5.91, 5.01, 9.78], [1.31, 3.36, 2.97], [4.65, 4.66, 5.01], [0.13, 7.57, 0.35], [6.2, 1.41, 4.6], [4.24, 4.0, 2.44]], "Sn": [[3.53, 5.95, 6.19], [5.1, 0.92, 8.78], [2.14, 1.51, 10.47], [1.7, 8.6, 7.98], [8.2, 2.01, 4.86], [2.62, 0.34, 6.04], [5.42, 5.53, 3.27], [1.21, 3.36, 7.49], [9.98, 10.42, 3.54], [1.54, 6.3, 10.43], [4.11, 4.27, 9.03], [10.21, 0.69, 7.08], [4.95, 2.41, 1.31], [7.49, 3.37, 7.73], [7.38, 7.75, 0.85], [5.05, 2.74, 5.7], [2.48, 4.98, 2.84], [9.74, 1.96, 10.09], [5.19, 8.97, 6.15], [2.09, 1.5, 3.26], [10.8, 7.43, 2.38], [9.5, 6.57, 8.61], [8.52, 5.35, 3.1], [7.62, 10.1, 8.87], [7.43, 4.53, 0.19], [4.88, 9.71, 0.44], [0.38, 6.1, 5.56]]}}, "density": {"method": "The volume that VASP's r²SCAN+rVV10 gave after the learned potential's quench.", "known_error": "It was 4% from the measured density (root mean square) in 45 oxide glasses and dense films.", "g_per_cm3": 6.94}, "thermal_conductivity": {"method": "Calculated by the harmonic theory of Allen and Feldman, in r²SCAN+rVV10 without spin, by our plane-wave PAW DFT code. That relaxed the cell's atoms again at its volume, to 0.003 eV/Å, and found its force constants by perturbation theory, at 500 eV and Γ. They were interpolated to 4×4×4 wavevectors, with the long-ranged forces of the Born charges. A mode's diffusivity sums its couplings to the others by the heat flux, and we gave that sum's delta function a Gaussian's standard deviation of 1.1 meV, which is four spacings of the lower half of the modes. The modes have Bose–Einstein statistics, and the structure is frozen at every temperature. Anharmonicity, the long free paths of sound waves, any electrons' heat and a film's interfaces are left out.", "known_error": "It usually reads low, and it failed its check on films. For about 55 bulk oxide glasses at room temperature, it gave a median 0.8 of the measured value, and 0.65 to 1.1 for eight in ten. About a quarter of those were measured as diffusivities, which we multiplied by our own heat capacities. For 19 oxide and nitride films the median was 0.8 too, but that range was 0.5 to 1.6, and it predicted the changes between one laboratory's films no better than assuming none. In–Zn and In–Ga–Zn oxides read 0.45 to 0.75, and no oxide of Hf or Zr could be checked. Other temperatures are nearly unchecked, and the cold values can be much lower still, as Si₃N₄'s was at 100 K.", "at_300_k_w_per_m_k": 0.798, "along_x_y_and_z_at_300_k_w_per_m_k": [0.857, 0.767, 0.772], "by_temperature_w_per_m_k": {"100 K": 0.415, "150 K": 0.562, "200 K": 0.667, "250 K": 0.744, "300 K": 0.798, "400 K": 0.867, "500 K": 0.905, "600 K": 0.928}}, "dielectric_response": {"method": "Perturbation theory in r²SCAN+rVV10 by our DFT code, on a shifted 2×2×2 mesh, with the ions' part from the harmonic modes at Γ. One soft mode can dominate that part in a cell.", "known_error": "These weren't themselves checked against measurements. In 356 oxide cells both constants were a median 2% above those of a method in VASP, whose static constant erred by about 25% against measured oxides. That one was 1.6 to 1.8 times too high for five of nine films with much La or Zr, and only 0.4 to 0.6 of the four highest measured constants, those of Nb₂O₅, SrTa₂O₆, LaLuO₃ and a bismuth borate.", "electronic_dielectric_constant": 4.19, "static_dielectric_constant": 14.2, "mean_born_charges_e": {"Hf": 4.91, "O": -2.14, "Sn": 4.14}}, "run_times": ["r²SCAN+rVV10 relaxation, perturbation theory with a field and Allen–Feldman sums in our DFT code (99 atoms): 658 s on 16 vCPUs (AMD EPYC)."]}